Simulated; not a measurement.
{"formula": "Cu3Ta7O19", "space_group": "P6_3/m", "property": "Seebeck coefficient against doping and temperature", "of": {"carriers": "holes"}, "method": {"name": "Boltzmann equation at a constant relaxation time, on r²SCAN's bands with spin–orbit coupling", "program": "The DFT code and BoltzTraP2 26.3.1", "known_error": "In our only tests with gaps over 1 eV in r²SCAN, on three oxides and TiCoSb, whose gaps reach 2.2 eV, it fell short of all 14 measured coefficients, typically by a third. Our checks add no k-points between the lines that a note describes, so a value can occasionally be off by several times what they show, above all where many bands cross near an edge, as in a supercell."}, "notes": ["Each mass is that of one parabolic band with as many holes and the same conductivity or Seebeck coefficient. Those are of the holes alone, and count the undoped crystal's own among them.", "The values without an axis are for grains of all orientations side by side.", "While one sign of carrier conducts, the coefficient depends on how the relaxation time changes with energy, and not on its length. The second set of values has scattering in proportion to the density of states, which in doped crystals missed measurements by more, nearly always falling short, and sometimes had the wrong sign.", "Doping only moves the Fermi level in the static crystal's bands, which is crude at 10²¹ per cm³. Phonon drag and polarons are left out, and whether the crystal can be so doped or so heated isn't calculated.", "The remaining notes are on the crystal's structure and ground state.", "r²SCAN binds monovalent Cu in oxides too weakly against divalent Cu and the metal, by about 0.1 eV for each Cu atom in our test against measurement. So it makes Cu₂O unstable against CuO and Cu, though the real one is stable.", "r²SCAN puts Cu's and Ag's filled d levels too high, so such a compound's gap is typically 0.8 to 1.5 eV too narrow, and can close."], "caution": "Some of these results are doubtful; see the notes after them.", "values": {"net_doping_per_cm3": [1e+18, 1e+19, 1e+20, 1e+21], "seebeck_coefficient_microvolt_per_K": {"300 K": [685, 487, 294, 131], "600 K": [772, 573, 376, 183], "900 K": [650, 602, 405, 206]}, "seebeck_coefficient_with_scattering_by_density_of_states_microvolt_per_K": {"300 K": [606, 408, 217, 79], "600 K": [747, 549, 354, 189], "900 K": [392, 614, 422, 237]}, "seebeck_coefficient_by_axis_microvolt_per_K": {"a": {"300 K": [698, 500, 307, 137], "600 K": [778, 580, 382, 187], "900 K": [735, 606, 408, 209]}, "c": {"300 K": [null, null, null, null], "600 K": [null, null, null, null], "900 K": [null, null, null, null]}}, "conductivity_over_relaxation_time_1e18_per_ohm_m_s": {"300 K": [0.0064, 0.064, 0.62, 4.9], "600 K": [0.0045, 0.045, 0.44, 4.0], "900 K": [0.0041, 0.037, 0.37, 3.4]}, "conductivity_over_relaxation_time_by_axis_1e18_per_ohm_m_s": {"a": {"300 K": [0.0083, 0.083, 0.81, 6.9], "600 K": [0.0062, 0.062, 0.62, 5.7], "900 K": [0.0055, 0.053, 0.52, 4.9]}, "c": {"300 K": [null, null, null, null], "600 K": [null, null, null, null], "900 K": [null, null, null, null]}}, "undoped_seebeck_coefficient_microvolt_per_K": {"600 K": -914, "900 K": -619}, "undoped_seebeck_coefficient_with_scattering_by_density_of_states_microvolt_per_K": {"600 K": -1127, "900 K": -750}, "undoped_seebeck_coefficient_by_axis_microvolt_per_K": {"a": {"600 K": -603, "900 K": -374}, "c": {"600 K": -1221, "900 K": -850}}, "undoped_conductivity_over_relaxation_time_1e18_per_ohm_m_s": {"600 K": 2.6e-05, "900 K": 0.0033}, "undoped_conductivity_over_relaxation_time_by_axis_1e18_per_ohm_m_s": {"a": {"600 K": 2e-05, "900 K": 0.0024}, "c": {"600 K": 4e-05, "900 K": 0.0051}}, "undoped_carriers_of_each_sign_per_cm3": {"600 K": 770000000000000.0, "900 K": 1.2e+17}, "fermi_level_below_the_valence_band_top_eV": {"300 K": [-0.14, -0.08, -0.02, 0.06], "600 K": [-0.35, -0.23, -0.11, 0.02], "900 K": [-0.57, -0.39, -0.21, -0.02]}, "conductivity_mass_in_electron_masses": {"300 K": [4.4, 4.4, 4.6, 5.7], "600 K": [6.3, 6.3, 6.4, 7.0], "900 K": [7.6, 7.6, 7.7, 8.2]}, "seebeck_mass_in_electron_masses": {"300 K": [4.4, 4.4, 4.5, 5.0], "600 K": [4.3, 4.3, 4.3, 4.1], "900 K": [3.6, 3.6, 3.6, 3.4]}, "highest_power_factor_over_relaxation_time_1e10_W_per_m_K2_s": {"300 K": 8.5, "600 K": 13, "900 K": 15}, "doping_at_that_power_factor_per_cm3": {"300 K": 8e+20, "600 K": 1e+21, "900 K": 1e+21}, "seebeck_coefficient_at_that_power_factor_microvolt_per_K": {"300 K": 147, "600 K": 183, "900 K": 206}, "gap_of_these_bands_eV": 1.36}, "structure": {"cell": {"a": 6.229, "c": 20.213}, "sites": [["Cu", "6g", 0.5, 0, 0], ["Ta", "2b", 0, 0, 0], ["Ta", "12i", 0.0295, 0.3354, 0.1566], ["O", "4e", 0, 0, 0.1623], ["O", "4f", "1/3", "2/3", 0.1376], ["O", "6h", 0.0749, 0.362, 0.25], ["O", "12i", 0.029, 0.2773, 0.0563], ["O", "12i", 0.0855, 0.4196, 0.6543]], "relaxed_in": "r²SCAN", "starting_structure": "a calculated one from the Materials Project"}, "ground_state": {"method": "r²SCAN", "program": "dft", "energy_above_hull_meV_per_atom": 20, "magnetic_order": "none"}, "notes_on_the_results": {"notes": ["The undoped crystal's own electrons and holes change the coefficient by 10 μV/K or more up to 10¹⁸ per cm³ at 900 K, and the second set's often at heavier doping and lower temperature too. Those values hang on the gap, and on giving electrons and holes the same relaxation time. r²SCAN usually makes a gap too narrow. In the DFT code and without spin–orbit coupling, HSE06 gives these bands a gap of 2.45 eV.", "The bands have a gap of 1.36 eV, against a gap of 1.40 eV without spin–orbit coupling.", "The sums count the calculated bands' states within 1.2 eV of the band edges, with BoltzTraP2's limit on the Fermi function's argument (fd._FD_XMAX) set to 60. For the second set, our script finds the mean squared velocity at each energy in bins of 0.005 meV, on up to eight randomly shifted k-meshes.", "BoltzTraP2 interpolated the bands from 414 k-points that symmetry leaves distinct, and misses further points near the edges by about 1 meV. The crystal's lattice planes lie up to 20.2 Å apart, so each k-point near a band edge was put on a line of 16 across the zone, at right angles to those planes. As a check, the sums were repeated with lines of half as many, and with a Fourier series that is smoother from one line to the next, each time with other random shifts. That changes the given tables of Seebeck coefficients and conductivities by 5% or less, with a coefficient's size taken as at least 86 μV/K and at most 500. Any that it changes by over 5%, or doesn't give, is null, as is an axis's coefficient wherever its conductivity is. So is any mass or power factor that rests on one, or itself changes by over 10%, or whose best doping isn't settled.", "The undoped values hang on the gap, and the coefficient above all on the assumption that electrons and holes have the same relaxation time. At 600 K they hold only for a perfect crystal, since a real one's defects can outnumber so few carriers. At 300 K so few carriers cross the gap that they aren't given.", "The highest power factor is sought among the dopings of 10¹⁷ to 10²¹ per cm³ that give the coefficient the carriers' own sign, and leave the Fermi level within 0.5 eV of the gap. At 600 and 900 K it is still rising at one of those limits."]}, "run_times": {"this_property": ["r²SCAN+SOC single point with band energies, 4 runs (58 atoms, 32 k-points): from 77 s (bands at 16 k-points) to 2.9 min (bands at 52 k-points) on 16 vCPUs (AMD EPYC), summing to 9.0 min.", "r²SCAN+SOC single point with band energies, 4 runs (58 atoms, 32 k-points): from 3.1 min (bands at 77 k-points) to 11 min (bands at 76 k-points) on 16 vCPUs (Intel Xeon), summing to 24 min.", "BoltzTraP2, band interpolation and Boltzmann transport, 3 runs (58 atoms, 32 bands): from 19 s (230 irreducible k-points) to 44 s (414 irreducible k-points) on 4 vCPUs (Intel Xeon), summing to 94 s.", "Together these used 8.8 vCPU-hours."]}}